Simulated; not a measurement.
{"material": "amorphous SiO₂/largely crystalline HfO₂ with an oxide layer of 75% Mo and 25% Pb", "family": "dipole layers between amorphous silica and largely crystalline hafnia", "design": {"dopant": "Mo", "codopant": "Pb", "share": 25}, "added_cations_1e14_per_cm2": {"Mo": 5.44, "Pb": 1.81}, "method": "Learned potentials made this structure. NEP89 quenched the two films, and PET-MAD relaxed them, and then, with every mass set to 25 u, melted the middle of the stack at 5000 K, held it at 3200 K for 4.5 ps, cooled it to 1400 K in 9 ps and then to 100 K, and relaxed it. r²SCAN at 500 eV (PAW, Γ point, dipole correction) then relaxed it for up to 12 steps, towards 0.12 eV/Å. Atoms tagged 0 stayed where the potentials put them, and those tagged 2 moved as one body. The undoped stacks' and crystalline oxides' values were calculated beforehand in the DFT code, with the same PAW files. A threshold shift is the vacuum step of a blank, which is the same stack with a layer of HfO₂, less this stack's.", "check_against_measurements": "This method missed its check: for six elements, differences between mean shifts were 0.32 V off, where 0.25 was allowed and predicting no change gives 0.44. That supports a large change's direction, and not its size. The other quantities are unchecked. No measured shift was compared for Mo. No measured shift was compared for Pb.", "limits": "There is no silicon channel, gate metal or fixed charge, and the layer was put at the interface by hand. The potentials have no explicit long-range electrostatics. PET-MAD's energies favour large dipoles more than r²SCAN's do, so it probably exaggerates differences between layers. The slab's free faces can set its gap. The melt's height is fixed by an assumed volume for each oxide, which the added thickness mostly repeats.", "note": "This is one small glass. Its step scatters from glass to glass by 0.6 to 1.2 V, depending on the layer, so only the mean of many is a prediction. A state's shares are as the DFT code divides it among the atoms, and another division would give other shares.", "zero_of_the_shifts": "The blank only adds HfO₂ to HfO₂, which should shift nothing, yet its vacuum step lies 0.26 ± 0.05 V from that of the stack with no layer, for an unknown cause. So the zero of these shifts is unsure by about that much, and those from the blank were mostly more negative than the measured ones.", "threshold_shift_of_all_cells_V": {"mean": -0.467, "standard_error": 0.072, "cells": 124, "mean_from_the_stack_with_no_layer": -0.209}, "r2SCAN": {"vacuum_step_hafnia_less_silica_eV": -1.889, "slab_gap_eV": 1.401, "highest_filled_state_shares": {"O": 0.77, "Si": 0.03, "Hf": 0.01, "Mo": 0.0, "Pb": 0.18}, "lowest_empty_state_shares": {"O": 0.39, "Si": 0.0, "Hf": 0.03, "Mo": 0.58, "Pb": 0.0}, "threshold_shift_V": 0.613, "largest_force_left_eV_per_angstrom": 0.108, "dopants": {"Mo": {"effective_coordination_number": 4.13, "oxygen_bond_angstrom": 1.795, "share_of_its_oxygens_on_Si": 0.17, "share_of_its_oxygens_on_Hf": 0.46}, "Pb": {"effective_coordination_number": 2.77, "oxygen_bond_angstrom": 2.264, "share_of_its_oxygens_on_Si": 0.67, "share_of_its_oxygens_on_Hf": 0.67}}, "Si_O_Si_bridges": 44, "oxygens_on_one_Si": 8, "O_O_bonds": 0}, "structure_from_the_learned_potentials": {"cell_angstrom": [10.5, 10.5, 31.0], "elements": "O O O O O O Si O Si Si Si O O O O O Si Si Si O O O O O O Si Si Si O O O Si O O O O Si O O O O Si O O O O Si Si O O Si Si O O Si O O O O O Si Si Si Si O O O Si O O O Si O O Hf O O Hf Hf Hf O O O Hf O O O O Hf O O O Hf O O Hf O O O O Hf O Hf O O Hf O O O O O O Hf Hf Hf O Hf Hf O O O Hf Hf O Hf O O O Hf O Hf O O O O O O O O Hf Hf O O Hf O Mo O O O O Mo Mo O O O Mo O O O O O O Mo O Pb O Mo O O Pb O O", "tags": "0100011001001011101011011001110111101000011011110111000011000001101010102222111211211221221221212221112212222111221111111222111212112121212222111111111111111111111111111111", "positions_angstrom": [[2.609, 7.785, 8.442], [4.177, 3.55, 11.84], [5.663, 5.964, 8.659], [4.306, 8.141, 6.494], [8.296, 1.01, 6.331], [7.048, 8.3, 12.192], [7.786, 2.061, 12.946], [8.242, 5.737, 7.654], [5.286, 4.387, 8.593], [10.36, 3.564, 12.164], [10.488, 8.053, 6.608], [6.395, 3.799, 7.584], [2.801, 1.28, 11.7], [2.153, 3.563, 5.874], [5.782, 3.817, 9.994], [1.478, 10.012, 9.111], [1.805, 1.23, 12.974], [8.825, 5.439, 6.168], [1.321, 8.39, 9.186], [3.838, 4.085, 7.931], [4.438, 1.532, 9.841], [4.516, 6.441, 14.102], [0.274, 1.742, 6.164], [9.053, 2.622, 12.14], [5.206, 10.002, 13.065], [6.728, 1.001, 6.661], [0.624, 3.317, 6.408], [6.753, 3.294, 15.485], [7.46, 6.947, 10.04], [9.904, 9.961, 10.739], [6.477, 1.127, 8.289], [5.512, 0.417, 9.388], [0.163, 2.172, 21.898], [6.335, 10.349, 10.65], [7.818, 2.567, 14.511], [6.797, 8.0, 7.678], [0.951, 3.317, 9.544], [1.538, 8.068, 6.09], [9.853, 0.628, 8.358], [2.889, 5.972, 6.419], [6.051, 10.086, 6.237], [0.329, 9.146, 11.829], [0.543, 1.841, 10.092], [4.785, 4.361, 5.514], [6.222, 4.755, 14.99], [0.982, 2.655, 12.878], [3.502, 2.421, 10.833], [0.197, 0.358, 9.644], [9.567, 6.902, 5.87], [2.52, 3.326, 9.904], [6.533, 9.895, 12.21], [6.444, 7.046, 11.327], [9.976, 4.324, 5.838], [4.895, 9.647, 8.559], [7.15, 6.618, 8.471], [6.222, 2.207, 5.677], [1.834, 4.004, 16.922], [1.207, 8.156, 10.803], [7.487, 4.775, 5.405], [0.604, 3.731, 7.963], [3.409, 4.463, 6.397], [5.507, 8.925, 7.24], [6.265, 3.812, 5.963], [5.722, 4.01, 11.594], [0.917, 10.37, 12.706], [0.049, 7.833, 8.26], [0.162, 4.195, 10.672], [2.859, 7.511, 6.859], [6.31, 5.5, 11.95], [9.984, 9.557, 6.259], [7.66, 0.451, 12.82], [9.77, 0.587, 6.752], [8.924, 3.489, 23.581], [1.931, 8.74, 23.588], [7.175, 10.154, 24.066], [3.675, 1.094, 25.595], [8.064, 9.442, 19.623], [1.925, 8.928, 21.486], [7.047, 0.695, 20.391], [5.426, 2.241, 25.169], [5.49, 2.338, 15.906], [8.567, 4.536, 19.783], [3.68, 8.786, 25.546], [6.37, 8.36, 18.412], [5.712, 4.026, 19.647], [1.928, 6.018, 23.778], [7.177, 6.345, 25.59], [0.152, 4.744, 21.871], [7.176, 4.904, 24.065], [1.927, 3.491, 23.584], [7.404, 9.955, 21.991], [5.43, 3.487, 23.582], [3.676, 10.153, 24.07], [7.198, 7.328, 21.447], [8.926, 8.738, 23.584], [6.872, 5.695, 20.113], [0.178, 6.345, 25.593], [5.425, 0.767, 23.781], [7.177, 1.096, 25.591], [7.351, 3.526, 17.035], [5.516, 2.817, 17.893], [10.462, 10.406, 18.9], [8.926, 2.242, 25.166], [3.678, 3.536, 25.54], [3.322, 7.288, 21.672], [1.929, 7.49, 25.17], [1.927, 0.768, 23.78], [0.176, 1.096, 25.593], [3.678, 6.343, 25.591], [3.785, 9.784, 21.912], [3.574, 1.834, 18.134], [3.665, 4.586, 21.86], [0.177, 10.155, 24.069], [3.677, 4.904, 24.064], [8.893, 3.451, 21.444], [10.082, 8.084, 12.812], [5.285, 3.285, 21.517], [2.677, 7.578, 18.146], [7.094, 4.693, 21.935], [8.42, 8.859, 17.222], [8.974, 1.623, 20.148], [5.427, 7.49, 25.166], [1.927, 2.241, 25.168], [0.176, 8.786, 25.544], [1.888, 5.75, 21.302], [5.616, 9.548, 20.123], [4.46, 9.069, 17.932], [8.926, 0.765, 23.778], [3.987, 0.11, 19.454], [5.425, 8.739, 23.582], [5.114, 8.169, 21.559], [2.176, 6.123, 19.365], [5.427, 6.016, 23.776], [0.051, 9.996, 21.676], [7.174, 8.787, 25.541], [8.847, 6.561, 15.011], [7.177, 3.538, 25.542], [0.683, 7.387, 21.6], [0.174, 3.538, 25.54], [0.176, 4.906, 24.066], [8.927, 7.49, 25.169], [8.928, 6.017, 23.778], [4.834, 1.534, 20.724], [8.809, 8.532, 21.415], [6.525, 2.834, 12.319], [1.816, 2.494, 17.689], [2.795, 8.507, 13.251], [0.819, 8.163, 17.5], [10.035, 4.901, 13.056], [2.586, 1.151, 14.347], [9.804, 8.851, 18.31], [5.012, 6.02, 15.914], [6.14, 1.05, 18.566], [1.023, 6.568, 14.856], [3.429, 6.783, 16.45], [0.345, 1.202, 20.478], [5.332, 7.081, 19.692], [7.511, 6.602, 18.455], [7.144, 2.272, 21.645], [2.098, 0.731, 20.423], [9.714, 7.663, 19.631], [2.421, 6.017, 12.217], [10.143, 6.547, 13.898], [0.997, 1.401, 16.709], [4.263, 10.46, 14.97], [6.038, 7.313, 16.484], [3.609, 7.132, 12.66], [4.828, 7.418, 11.22], [0.814, 2.658, 19.25], [9.007, 5.095, 17.588], [2.584, 9.02, 19.56], [4.853, 4.771, 17.184]]}, "structure_after_r2SCAN": {"cell_angstrom": [10.5, 10.5, 31.0], "elements": "O O O O O O Si O Si Si Si O O O O O Si Si Si O O O O O O Si Si Si O O O Si O O O O Si O O O O Si O O O O Si Si O O Si Si O O Si O O O O O Si Si Si Si O O O Si O O O Si O O Hf O O Hf Hf Hf O O O Hf O O O O Hf O O O Hf O O Hf O O O O Hf O Hf O O Hf O O O O O O Hf Hf Hf O Hf Hf O O O Hf Hf O Hf O O O Hf O Hf O O O O O O O O Hf Hf O O Hf O Mo O O O O Mo Mo O O O Mo O O O O O O Mo O Pb O Mo O O Pb O O", "tags": "0100011001001011101011011001110111101000011011110111000011000001101010102222111211211221221221212221112212222111221111111222111212112121212222111111111111111111111111111111", "positions_angstrom": [[2.609, 7.785, 8.442], [4.266, 3.505, 11.895], [5.663, 5.964, 8.659], [4.306, 8.141, 6.494], [8.296, 1.01, 6.331], [6.928, 8.167, 12.219], [7.867, 1.842, 12.83], [8.242, 5.737, 7.654], [5.286, 4.387, 8.593], [10.392, 3.466, 12.152], [10.488, 8.053, 6.608], [6.395, 3.799, 7.584], [2.843, 1.273, 11.775], [2.153, 3.563, 5.874], [5.777, 3.804, 9.988], [1.488, 9.999, 9.079], [1.846, 1.175, 13.041], [8.825, 5.439, 6.168], [1.321, 8.384, 9.174], [3.838, 4.085, 7.931], [4.486, 1.484, 9.917], [4.254, 5.764, 13.953], [0.274, 1.742, 6.164], [9.135, 2.462, 12.078], [5.237, 10.124, 12.95], [6.728, 1.001, 6.661], [0.624, 3.317, 6.408], [6.664, 2.741, 15.374], [7.468, 6.888, 10.052], [9.948, 9.996, 10.76], [6.477, 1.127, 8.289], [5.542, 0.387, 9.388], [0.072, 1.521, 21.611], [6.404, 10.219, 10.571], [7.855, 2.22, 14.426], [6.797, 8.0, 7.678], [1.011, 3.3, 9.535], [1.538, 8.068, 6.09], [9.853, 0.628, 8.358], [2.889, 5.972, 6.419], [6.051, 10.086, 6.237], [0.345, 9.128, 11.823], [0.645, 1.811, 10.063], [4.785, 4.361, 5.514], [6.042, 4.154, 14.851], [1.004, 2.592, 12.941], [3.548, 2.394, 10.885], [0.225, 0.353, 9.623], [9.567, 6.902, 5.87], [2.579, 3.319, 9.951], [6.55, 9.794, 12.136], [6.464, 6.868, 11.348], [9.976, 4.324, 5.838], [4.895, 9.647, 8.559], [7.15, 6.618, 8.471], [6.222, 2.207, 5.677], [1.349, 3.008, 16.381], [1.215, 8.156, 10.789], [7.487, 4.775, 5.405], [0.604, 3.731, 7.963], [3.409, 4.463, 6.397], [5.507, 8.925, 7.24], [6.265, 3.812, 5.963], [5.826, 3.886, 11.596], [1.013, 10.273, 12.753], [0.049, 7.833, 8.26], [0.195, 4.129, 10.677], [2.859, 7.511, 6.859], [6.502, 5.334, 11.996], [9.984, 9.557, 6.259], [7.783, 0.237, 12.688], [9.77, 0.587, 6.752], [8.785, 2.778, 23.39], [1.792, 8.029, 23.397], [7.035, 9.442, 23.875], [3.535, 0.383, 25.404], [7.928, 8.755, 19.48], [1.786, 8.236, 21.299], [6.902, 0.002, 20.19], [5.287, 1.53, 24.978], [5.481, 1.672, 15.729], [8.452, 3.862, 19.615], [3.541, 8.074, 25.355], [6.182, 7.661, 18.191], [5.575, 3.345, 19.452], [1.788, 5.307, 23.587], [7.038, 5.633, 25.399], [0.015, 4.046, 21.681], [7.037, 4.192, 23.874], [1.788, 2.779, 23.393], [7.234, 9.254, 21.807], [5.29, 2.776, 23.391], [3.536, 9.442, 23.879], [7.056, 6.626, 21.28], [8.787, 8.027, 23.393], [6.736, 5.01, 19.925], [0.039, 5.633, 25.402], [5.286, 0.055, 23.59], [7.038, 0.384, 25.4], [7.182, 2.967, 16.94], [5.347, 2.131, 17.726], [10.281, 9.665, 18.738], [8.786, 1.53, 24.975], [3.538, 2.825, 25.349], [3.184, 6.604, 21.474], [1.789, 6.778, 24.979], [1.788, 0.057, 23.589], [0.037, 0.385, 25.402], [3.539, 5.631, 25.4], [3.64, 9.098, 21.726], [3.398, 1.104, 17.844], [3.525, 3.892, 21.672], [0.037, 9.444, 23.878], [3.538, 4.192, 23.874], [8.752, 2.732, 21.243], [10.052, 8.048, 12.757], [5.142, 2.589, 21.318], [2.414, 6.909, 17.952], [6.942, 3.988, 21.74], [8.13, 8.244, 17.085], [8.828, 0.962, 19.945], [5.288, 6.779, 24.975], [1.787, 1.53, 24.977], [0.036, 8.075, 25.353], [1.741, 5.062, 21.12], [5.46, 8.861, 19.909], [4.28, 8.396, 17.728], [8.787, 0.054, 23.587], [3.835, -0.579, 19.211], [5.286, 8.027, 23.391], [4.982, 7.494, 21.361], [1.973, 5.444, 19.168], [5.288, 5.304, 23.585], [-0.084, 9.321, 21.477], [7.035, 8.076, 25.35], [8.969, 6.478, 14.992], [7.037, 2.826, 25.352], [0.542, 6.698, 21.431], [0.034, 2.826, 25.349], [0.037, 4.194, 23.875], [8.788, 6.779, 24.978], [8.788, 5.306, 23.588], [4.682, 0.864, 20.478], [8.659, 7.826, 21.244], [6.614, 2.625, 12.186], [1.604, 1.565, 17.225], [3.001, 8.22, 13.222], [0.545, 7.442, 17.328], [9.994, 4.791, 13.029], [2.617, 1.057, 14.435], [9.542, 8.148, 18.143], [4.748, 5.304, 15.76], [6.008, 0.36, 18.357], [1.127, 6.516, 14.629], [3.173, 6.052, 16.317], [0.216, 0.496, 20.218], [5.195, 6.385, 19.528], [7.372, 5.921, 18.27], [6.99, 1.565, 21.453], [1.969, 0.059, 20.201], [9.524, 6.95, 19.467], [2.162, 5.907, 11.985], [10.17, 6.472, 13.792], [0.835, 0.277, 16.456], [4.191, 10.052, 14.811], [5.787, 6.572, 16.37], [3.517, 6.727, 12.57], [4.809, 7.028, 11.226], [0.655, 1.789, 18.82], [8.921, 4.434, 17.45], [2.426, 8.334, 19.372], [4.553, 3.992, 16.963]]}, "run_times": ["melt and quench of 2 cells with the learned potential PET-MAD, 64 runs (172 atoms): 2,298 to 9,386 s each on 4 vCPUs (AMD EPYC, Intel Xeon).", "r²SCAN relaxation, 128 runs (172 atoms): 112 to 1,208 s each on 16 vCPUs (AMD EPYC, Intel Xeon).", "HSE06 single point, 4 runs (172 atoms): 526 to 946 s each on 16 vCPUs (AMD EPYC, Intel Xeon)."]}